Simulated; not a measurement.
{"formula": "Ti2CrPt", "space_group": "P4/mmm", "property": "optical response and colour of a metal", "method": {"name": "r²SCAN", "program": "dft", "known_error": "In our tests on 21 metals, its reflectance near 633 nm missed the measured one by 4 percentage points in the median, but by 19 to 28 in copper, TiN and AuAl₂, and in an earlier test by 38 in VN."}, "notes": ["The spectrum is that of independent particles, without local fields or spin–orbit coupling. The free electrons' damping isn't calculated, but taken as 0.1 eV. The transitions between bands are smeared by 0.1 eV, and their lifetimes, which would smooth peaks and dips, are left out.", "A reflectance is a flat surface's at normal incidence, and the colour is that of its mirror reflection in daylight. They and ε are means over polarisations. The film is free-standing and has that mean ε, and the sunlight is AM1.5G. The sphere is far smaller than the wavelength, and a value for a range is a mean over photon energy. The dip is the lowest clear local minimum from 390 to 750 nm, and its place is only rough.", "These are the figures of the magnetic order that is given, and can change much with that order. The plasma energy and colour can be far off if the moments are false.", "The lowest plasmon is taken as the first energy at which ε₁ rises through zero with an ε₂ under 2, or under 5 if that zero is sharp. The strongest peak of energy loss can lie far higher. Over 8 eV ε₁ often grazes zero, so the plasmon can be many eV wide, and another zero could have counted. Its energy hasn't been tested against measurement.", "The remaining notes are on the crystal's structure and ground state.", "r²SCAN puts the magnetic metals Cr, Fe and Co too low in energy beside many of their compounds, so one that has been made can seem unstable, most of all where that element is among its competing phases.", "r²SCAN can give a metal moments that are too large, or that the real one lacks, and can choose the wrong order."], "structure": {"cell": {"a": 3.102, "c": 6.115}, "sites": [["Ti", "2g", 0, 0, 0.2355], ["Cr", "1c", 0.5, 0.5, 0], ["Pt", "1d", 0.5, 0.5, 0.5]], "relaxed_in": "r²SCAN", "starting_structure": "a calculated one from the Alexandria database"}, "values": {"unscreened_plasma_energy_of_free_electrons_eV": 4.74, "least_unscreened_plasma_energy_over_polarisations_eV": 3.17, "polarisation_of_plasmon_and_onset": "across c", "lowest_plasmon_eV": 11.23, "interband_onset_eV": null, "reflectance_percent": {"450 nm": 54, "550 nm": 53, "633 nm": 55, "650 nm": 56}, "permittivity_at_633_nm": {"ε1": 2.0, "ε2": 23}, "dip_in_reflectance": {"wavelength_nm": 520, "reflectance_percent": 52}, "interband_ε2": {"0.5 eV": 48, "0.75 eV": 38, "1 eV": 31, "1.25 eV": 30, "1.5 eV": 32, "2 eV": 22, "3 eV": 20, "5 eV": 11}, "colour_CIELAB": {"L*": 78, "a*": 2, "b*": -1, "C*": 2}, "sunlight_absorbed_by_an_opaque_piece_percent": 41, "daylight_through_a_10_nm_film_percent": 20, "width_of_hyperbolic_range_eV": 0.0, "absorption_of_a_small_sphere_in_water_um2_per_um3": {"400 to 700 nm": 11, "700 to 1350 nm": 4.4}, "mean_interband_ε2_from_800_to_2500_nm": 34}, "ground_state": {"method": "r²SCAN", "program": "dft", "energy_above_hull_meV_per_atom": 71, "magnetic_order": "ferromagnetic"}, "notes_on_the_results": {"notes": ["The free electrons' plasma energy is 4.74 eV (5.4 across c and 3.2 along c). The plasmon is given for light polarised across c, where the crystal conducts best. That polarisation's ε₁ first rises through zero at 1.21 eV, but with an ε₂ of 31 that is too damped to count as a plasmon. The lowest zero that is sharp, or has little loss, is the plasmon at 11.23 eV.", "For light polarised across c, the ε₂ of the transitions between bands is already over 1 at 0.3 eV, the lowest energy that is looked at, so no onset is given. A clear window, in which it stays under 1 just above the plasmon, is looked for only where the plasmon lies under 5 eV.", "At 633 nm, by axis, ε is −0.94 + 22i across c and 8.0 + 25i along c. Depending on the polarisation, it reflects 56% across c and 54% along c, a contrast of 2 points.", "The absorption of a small sphere of it in water has no strong, clear peak between 0.5 and 5 eV, but rises to 49 μm² per μm³ by 5 eV. The sphere's plasmon needs ε₁ near −3.5 and a small ε₂.", "From 0.65 eV to 1.21 eV, ε₁ is negative for one polarisation and positive for another, and that is the widest of several such stretches. But to count as hyperbolic it has to be larger in size than ε₂ in both, and no such range is 0.05 eV wide. Within that stretch it comes nearest at 1.01 eV, where ε is −8.1 + 34i across c and 7.7 + 32i along c."]}, "run_times": {"this_property": ["r²SCAN single point with independent-particle optics (4 atoms, 3,600 k-points, 1,800-point k-mesh for the optics, 69 bands, k·p interpolation between the k-points, spin-polarised): 90 s on 4 vCPUs (AMD EPYC)."]}}